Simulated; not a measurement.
{"formula": "Ag3AsS4", "space_group": "P-43n", "property": "Seebeck coefficient against doping and temperature", "of": {"carriers": "holes"}, "method": {"name": "Boltzmann equation at a constant relaxation time, on r²SCAN's bands with spin–orbit coupling", "program": "The DFT code and BoltzTraP2 26.3.1", "known_error": "In our tests on 18 doped crystals with gaps under 1 eV in r²SCAN, it missed 76 measured coefficients by 24 μV/K in the median, and nine in ten by under 100."}, "notes": ["BoltzTraP2 interpolated the bands from 105 k-points that symmetry leaves distinct, and misses further points near the edges by about 2 meV.", "Each mass is that of one parabolic band with as many holes and the same conductivity or Seebeck coefficient. Those are of the holes alone, and count the undoped crystal's own among them.", "While one sign of carrier conducts, the coefficient depends on how the relaxation time changes with energy, and not on its length. The second set of values has scattering in proportion to the density of states, which in doped crystals missed measurements by more, nearly always falling short, and sometimes had the wrong sign.", "The highest power factor is sought among the dopings of 10¹⁷ to 10²¹ per cm³ that give the coefficient the carriers' own sign, and leave the Fermi level within 0.5 eV of the gap.", "Doping only moves the Fermi level in the static crystal's bands, which is crude at 10²¹ per cm³. Phonon drag and polarons are left out, and whether the crystal can be so doped or so heated isn't calculated.", "The remaining notes are on the crystal's structure and ground state.", "r²SCAN puts Cu's and Ag's filled d levels too high, so such a compound's gap is typically 0.6 to 1.1 eV too narrow, and can close."], "caution": "Some of these results are doubtful; see the notes after them.", "structure": {"cell": {"a": 7.022}, "sites": [["Ag", "6c", 0.25, 0.5, 0], ["As", "2a", 0, 0, 0], ["S", "8e", 0.18, 0.18, 0.18]], "relaxed_in": "r²SCAN", "starting_structure": "a calculated one from the Open Quantum Materials Database"}, "values": {"net_doping_per_cm3": [1e+18, 1e+19, 1e+20, 1e+21], "seebeck_coefficient_microvolt_per_K": {"300 K": [659, 461, 267, 100], "600 K": [686, 539, 342, 151], "900 K": [-118, 456, 374, 178]}, "seebeck_coefficient_with_scattering_by_density_of_states_microvolt_per_K": {"300 K": [598, 401, 211, 63], "600 K": [-285, 471, 306, 134], "900 K": [-376, -355, 297, 169]}, "conductivity_over_relaxation_time_1e18_per_ohm_m_s": {"300 K": [0.027, 0.27, 2.7, 24], "600 K": [0.024, 0.23, 2.3, 21], "900 K": [0.15, 0.23, 2.0, 18]}, "undoped_seebeck_coefficient_microvolt_per_K": {"600 K": -334, "900 K": -220}, "undoped_seebeck_coefficient_with_scattering_by_density_of_states_microvolt_per_K": {"600 K": -546, "900 K": -354}, "undoped_conductivity_over_relaxation_time_1e18_per_ohm_m_s": {"600 K": 0.011, "900 K": 0.17}, "undoped_carriers_of_each_sign_per_cm3": {"600 K": 8.6e+16, "900 K": 1.6e+18}, "fermi_level_below_the_valence_band_top_eV": {"300 K": [-0.13, -0.07, -0.01, 0.09], "600 K": [-0.32, -0.2, -0.08, 0.06], "900 K": [-0.47, -0.35, -0.17, 0.03]}, "conductivity_mass_in_electron_masses": {"300 K": [1.0, 1.0, 1.1, 1.2], "600 K": [1.2, 1.2, 1.2, 1.4], "900 K": [1.4, 1.4, 1.4, 1.6]}, "seebeck_mass_in_electron_masses": {"300 K": [3.6, 3.6, 3.6, 3.6], "600 K": [3.3, 3.3, 3.3, 3.1], "900 K": [2.9, 2.9, 2.9, 2.6]}, "highest_power_factor_over_relaxation_time_1e10_W_per_m_K2_s": {"300 K": 26, "600 K": 48, "900 K": 58}, "doping_at_that_power_factor_per_cm3": {"300 K": 5e+20, "600 K": 7e+20, "900 K": 9e+20}, "seebeck_coefficient_at_that_power_factor_microvolt_per_K": {"300 K": 150, "600 K": 175, "900 K": 185}, "gap_of_these_bands_eV": 0.69}, "ground_state": {"method": "r²SCAN", "program": "dft", "energy_above_hull_meV_per_atom": 34, "magnetic_order": "none"}, "notes_on_the_results": {"notes": ["The undoped crystal's own electrons and holes change the coefficient by 10 μV/K or more up to 10¹⁸ per cm³ at 600 K and up to 10¹⁹ at 900 K, and the second set's often at heavier doping and lower temperature too. Those values, of which some even have their sign reversed, hang on the gap, and on giving electrons and holes the same relaxation time. r²SCAN usually makes a gap too narrow. HSE06 gives these bands a gap of 1.38 eV.", "The bands have a gap of 0.69 eV, against a gap of 0.70 eV without spin–orbit coupling.", "Within 0.3 eV of their top, the valence bands have maxima at Γ (one valley, shared by 3 bands), at M (3 valleys) and at X (3 valleys, in one spin–orbit branch, 0.26 eV lower). Valleys with a barrier of under 15 meV between them count as one. Where the coupling parts the spins, a valley that is named for a point may lie beside it.", "The undoped values hang on the gap, and the coefficient above all on the assumption that electrons and holes have the same relaxation time. At 600 K they hold only for a perfect crystal, since a real one's defects can outnumber so few carriers. At 300 K the gap is too wide for the sums to give them.", "The remaining notes are on the crystal's structure and ground state.", "The crystal lies 34 meV per atom above another structure of this formula, a measured one (COD 1509825) in space group Pmn2_1."]}, "run_times": {"this_property": ["r²SCAN+SOC single point with band energies, 3 runs (16 atoms, 54 k-points): from 38 s (bands at 10 k-points) to 1.9 min (bands at 64 k-points) on 16 vCPUs (Intel Xeon), summing to 3.6 min.", "BoltzTraP2, band interpolation and Boltzmann transport (16 atoms, 14 bands, 105 irreducible k-points): 4 s on 4 vCPUs (Intel Xeon).", "BoltzTraP2, band interpolation and search for valleys (16 atoms, 14 bands, 105 irreducible k-points): 2 s on 4 vCPUs (Intel Xeon).", "Together these used 59 vCPU-minutes."]}}